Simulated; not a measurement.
{"formula": "Ba5Nb2O9(O2)", "space_group": "C2/c", "property": "surface energy and band edges", "of": {"face": "(0 0 1)", "termination": "half a plane of O, with Ba at 0.42 Å beneath it as cut"}, "method": {"name": "r²SCAN on a slab, with HSE06 for the band edges that are marked so", "program": "dft", "known_error": "In our tests on ten faces, ionisation energies were on average 0.4 eV off in HSE06 and 0.8 in r²SCAN, and up to 1.1 and 1.7 too low (MgO), and seven faces' affinities 0.3 and 0.4 eV off on average, and up to 0.9 and 1.2; the surface energy is untested."}, "notes": ["The band edges are the crystal's own, and leave out the face's states in the gap.", "The cut leaves half of one plane on each side, and a face that ends in a whole plane can have very different values.", "The cut breaks 34.6 Ba–O (2.66 to 3.27 Å) bonds per nm², for the two new faces together.", "The slab is bare and stoichiometric. A learned potential (PET-OMat) chose its cut and starting positions, from which r²SCAN relaxed it, with its middle held. A reconstruction may have been missed.", "The remaining notes are on the crystal's structure and ground state.", "In a wide-gap oxide of Ti, V, Nb, Ta, Mo or W, the gap in r²SCAN is typically 0 to 15% below the measured edge of absorption, by our tests."], "values": {"surface_energy_J_per_m2": 0.58, "ionisation_energy_eV": 3.06, "electron_affinity_eV": -0.09, "ionisation_energy_hse06_eV": 3.81, "electron_affinity_hse06_eV": -0.42, "filled_surface_states_above_valence_top_eV": 0.18, "tensile_surface_stress_averaged_over_directions_N_per_m": 0.9, "outer_atoms_move_out_from_slab_middle_A": {"O": -0.14}}, "structure": {"cell": {"a": 6.077, "b": 10.46, "c": 18.371, "beta": 91.43}, "sites": [["Ba", "4e", 0, 0.163, 0.25], ["Ba", "8f", 0.0027, 0.4992, 0.3608], ["Ba", "8f", 0.0112, 0.1641, 0.4774], ["Nb", "8f", 0.0063, 0.1672, 0.6699], ["O", "4e", 0, 0.6853, 0.25], ["O", "8f", 0.027, 0.0064, 0.6235], ["O", "8f", 0.1056, 0.4635, 0.5009], ["O", "8f", 0.208, 0.2436, 0.8928], ["O", "8f", 0.2201, 0.0964, 0.7572], ["O", "8f", 0.2413, 0.2563, 0.3722]], "relaxed_in": "r²SCAN", "starting_structure": "a calculated one from the Alexandria database", "slab": {"atoms": 144, "thickness_A": 36.7, "surface_cell": {"a": 6.08, "b": 10.46, "gamma": 90.0}}}, "ground_state": {"method": "r²SCAN", "program": "dft", "energy_above_hull_meV_per_atom": 0, "magnetic_order": "none"}, "notes_on_the_results": {"notes": ["The slab's lowest empty level lies 0.7 eV below the crystal's conduction band. It isn't counted as a state of the face, since it is bound by under 0.7 eV, if at all, and so probably spreads into the vacuum."]}, "run_times": {"this_property": ["The learned potential PET-OMat, first guess at the structure, which DFT may not use (36 atoms): 10 s on 4 vCPUs (AMD EPYC).", "The learned potential PET-OMat, screening and relaxations of candidate slabs, 4 runs: from 2.1 min (at most 128 atoms, 1 face) to 19 min (at most 128 atoms, 12 faces) on 16 vCPUs, summing to 31 min.", "r²SCAN relaxation in a fixed cell (72 atoms, 6 k-points, cell with vacuum, 8 steps): 70 s on 16 vCPUs (AMD EPYC).", "r²SCAN single point, 2 runs (72 atoms): 51 s (16 k-points) and 2.7 min (8 k-points, cell with vacuum) on 4 vCPUs (Intel Xeon).", "r²SCAN single point (36 atoms, 351 k-points): 80 s on 16 vCPUs (AMD EPYC).", "r²SCAN relaxation in a fixed cell, 7 runs (cell with vacuum): from 95 s (108 atoms, 3 k-points, 9 steps) to 8.8 min (144 atoms, 12 k-points, 7 steps) on 16 vCPUs (Intel Xeon), summing to 28 min.", "r²SCAN single point, 12 runs: from 9 s (36 atoms, 40 k-points) to 14 min (108 atoms, 27 k-points, cell with vacuum) on 16 vCPUs, summing to 41 min.", "r²SCAN single point with band energies, 2 runs (cell with vacuum): 5.0 min (108 atoms, 27 k-points, bands at 11 k-points) and 5.8 min (144 atoms, 8 k-points, bands at 17 k-points) on 16 vCPUs (Intel Xeon).", "r²SCAN single point with band energies, 2 runs (36 atoms, bands at 1 k-point): 18 s (9 k-points) and 23 s (12 k-points) on 4 vCPUs (Intel Xeon).", "HSE06 single point with band energies (36 atoms, 9 k-points, bands at 1 k-point): 34 s on 16 vCPUs (Intel Xeon).", "HSE06 single point, 3 runs (cell with vacuum): from 3.0 min (72 atoms, 4 k-points) to 47 min (108 atoms, 8 k-points) on 16 vCPUs (Intel Xeon), summing to 78 min.", "Together these used 51 vCPU-hours.", "These runs were for 4 cuts of its faces together."]}}